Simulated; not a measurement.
{"formula": "LiTaIrAl", "space_group": "F-43m", "property": "effective masses", "method": {"name": "r²SCAN without spin–orbit coupling or phonons, as the bare bands' conductivity masses, averaged over each edge's carriers at 300 K", "program": "The DFT code and BoltzTraP2 26.3.1", "known_error": "In our tests against HSE06 with spin–orbit coupling, r²SCAN's mean masses were 8% off for the electrons of 12 semiconductors and 13% off for the holes of nine, which were mostly too light."}, "notes": ["The distance to the next band is the least at one k-point, among the states within 0.1 eV of the edge.", "Spin–orbit coupling on its heavy atoms can change the masses markedly.", "The remaining notes are on the crystal's structure and ground state.", "In an intermetallic compound, boride, carbide or silicide of a transition metal, the gap in r²SCAN can be too wide as well as too narrow."], "values": {"electron_mass_mₑ": 0.36, "electron_density_of_states_mass_mₑ": 0.75, "effective_density_of_conduction_states_at_300_K_per_cm3": 1.6e+19, "conduction_bottom_at": "X", "distance_to_the_next_conduction_band_eV": 1.16, "hole_mass_mₑ": 0.33, "hole_density_of_states_mass_mₑ": 1.1, "effective_density_of_valence_states_at_300_K_per_cm3": 2.7e+19, "valence_top_at": "W", "distance_to_the_next_valence_band_eV": 1.97}, "structure": {"cell": {"a": 6.128}, "sites": [["Li", "4a", 0, 0, 0], ["Ta", "4c", 0.25, 0.25, 0.25], ["Ir", "4b", 0.5, 0.5, 0.5], ["Al", "4d", 0.75, 0.75, 0.75]], "relaxed_in": "r²SCAN", "starting_structure": "a calculated one from the Open Quantum Materials Database"}, "ground_state": {"method": "r²SCAN", "program": "dft", "energy_above_hull_meV_per_atom": 0, "magnetic_order": "none"}, "run_times": {"this_property": ["r²SCAN single point with band energies, 6 runs (4 atoms, 7×7×7 k-mesh): from 4 s (bands at 45 k-points) to 11 s (bands at 320 k-points) on 4 vCPUs (Intel Xeon), summing to 43 s.", "BoltzTraP2, band interpolation and Boltzmann transport (4 atoms, 3 bands, 449 irreducible k-points): 39 s on 4 vCPUs (AMD EPYC).", "Together these used 5.5 vCPU-minutes."]}}